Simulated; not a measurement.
{"series": "Reduction of Mo(VI) with 2 × chloride, at a net charge of q, to Mo(V), with no proton", "what_changes": "the net charge q, by protons", "about": "These values are gathered from the members' own records, and the series may have further members that aren't given here. A pair of members is compared in the methods that have both. The methods disagree on it if two put it in opposite orders, each by more than any stated margin, and it's otherwise too close to tell if one is within that margin. Signs are counted likewise. A percentage is null where the mean size is within the margin. Agreement between methods doesn't show that they're right.", "quantities": [{"quantity": "standard potential against the hydrogen electrode, in V, with 12 outer waters", "methods_and_checks": ["Single points in def2-TZVPD and SMD water, with any CCSD(T) in a local approximation (DLPNO) and near its basis limit, on B3LYP-D4's structures and vibrations of the lowest forms that a learned potential proposed, at 25 °C. Any CCSD(T) has ωB97M-V's outer waters. All methods share their arrangements, which scatter by about 6 kJ/mol a solute, so small differences between members may be chance. Against 76 potentials that were measured, or follow from measured constants, ωB97M-V's values with 12 outer waters were 0.20 V off on average (34% of their mean size), with a mean error of +0.12. The other methods' average misses were: PBE0-D3(BJ) 0.19, r²SCAN-D4 0.31, CCSD(T) 0.08 (on 12). Between like-charged cases that differ only in the ion or the ligand, the 104 changes were off by 35% of their measured mean size, and 96% of the 83 of 0.2 V or more had the right sign. Within one oxidation state, the 46 changes were off by 14% of their measured mean size, and 100% of the 35 of 0.2 V or more had the right sign. The check of ωB97M-V, whose marks were 0.3 V, 50% and 85%, was passed."], "members": [{"member": "q = 0", "note": "[MoO₂Cl₂(H₂O)₂] + e⁻ ⇌ [MoOCl₂(OH)₂(H₂O)]⁻.", "ωB97M-V": 0.44, "PBE0-D3(BJ)": 0.37, "r²SCAN-D4": 0.11}, {"member": "q = −1", "note": "[MoO₂Cl₂(OH)(H₂O)]⁻ + e⁻ ⇌ [MoOCl₂(OH)₃]²⁻.", "ωB97M-V": 0.15, "PBE0-D3(BJ)": 0.04, "r²SCAN-D4": -0.26}], "agreement": {"margin": 0.05, "all methods": {"on_each_member's_sign": {"agree": 1, "disagree": 1}, "on_each_pair's_order": {"agree": 1, "disagree": 0}}, "PBE0-D3(BJ) against ωB97M-V": {"on_each_member's_sign": {"agree": 1, "disagree": 0, "too_close_to_tell": 1}, "on_each_pair's_order": {"agree": 1, "disagree": 0}, "mean_difference": -0.09, "mean_absolute_difference_as_percent_of_the_mean_size": 30.5, "mean_absolute_difference_in_changes_between_members_as_percent_of_their_mean_size": 13.8}, "r²SCAN-D4 against ωB97M-V": {"on_each_member's_sign": {"agree": 1, "disagree": 1}, "on_each_pair's_order": {"agree": 1, "disagree": 0}, "mean_difference": -0.37, "mean_absolute_difference_as_percent_of_the_mean_size": 125.4, "mean_absolute_difference_in_changes_between_members_as_percent_of_their_mean_size": 27.6}}}, {"quantity": "standard potential against the hydrogen electrode, in V, with no outer waters", "methods_and_checks": ["Single points in def2-TZVPD and SMD water, with any CCSD(T) in a local approximation (DLPNO) and near its basis limit, on B3LYP-D4's structures and vibrations of the lowest forms that a learned potential proposed, at 25 °C. Each species' form was chosen by ωB97M-V, allowing for outer waters, and so needn't be its lowest without them, or in another method. Against 76 potentials that were measured, or follow from measured constants, ωB97M-V's values with no outer waters were 0.47 V off on average (83% of their mean size), with a mean error of +0.43. The other methods' average misses were: PBE0-D3(BJ) 0.36, r²SCAN-D4 0.27, LC-ωPBE-D3(BJ) 0.44, CCSD(T) 0.29 (on 12). Between like-charged cases that differ only in the ion or the ligand, the 104 changes were off by 29% of their measured mean size, and 99% of the 83 of 0.2 V or more had the right sign. Within one oxidation state, the 46 changes were off by 18% of their measured mean size, and 100% of the 35 of 0.2 V or more had the right sign. The check of ωB97M-V, whose marks were 0.3 V, 50% and 85%, was missed."], "members": [{"member": "q = 0", "note": "[MoO₂Cl₂(H₂O)₂] + e⁻ ⇌ [MoOCl₂(OH)₂(H₂O)]⁻.", "ωB97M-V": 0.59, "PBE0-D3(BJ)": 0.32, "r²SCAN-D4": 0.08, "LC-ωPBE-D3(BJ)": 0.51}, {"member": "q = −1", "note": "[MoO₂Cl₂(OH)(H₂O)]⁻ + e⁻ ⇌ [MoOCl₂(OH)₃]²⁻.", "ωB97M-V": -0.18, "PBE0-D3(BJ)": -0.47, "r²SCAN-D4": -0.71, "LC-ωPBE-D3(BJ)": -0.28}], "agreement": {"margin": 0.05, "all methods": {"on_each_member's_sign": {"agree": 2, "disagree": 0}, "on_each_pair's_order": {"agree": 1, "disagree": 0}}, "PBE0-D3(BJ) against ωB97M-V": {"on_each_member's_sign": {"agree": 2, "disagree": 0}, "on_each_pair's_order": {"agree": 1, "disagree": 0}, "mean_difference": -0.28, "mean_absolute_difference_as_percent_of_the_mean_size": 72.7, "mean_absolute_difference_in_changes_between_members_as_percent_of_their_mean_size": 2.6}, "r²SCAN-D4 against ωB97M-V": {"on_each_member's_sign": {"agree": 2, "disagree": 0}, "on_each_pair's_order": {"agree": 1, "disagree": 0}, "mean_difference": -0.52, "mean_absolute_difference_as_percent_of_the_mean_size": 135.1, "mean_absolute_difference_in_changes_between_members_as_percent_of_their_mean_size": 2.6}, "LC-ωPBE-D3(BJ) against ωB97M-V": {"on_each_member's_sign": {"agree": 2, "disagree": 0}, "on_each_pair's_order": {"agree": 1, "disagree": 0}, "mean_difference": -0.09, "mean_absolute_difference_as_percent_of_the_mean_size": 23.4, "mean_absolute_difference_in_changes_between_members_as_percent_of_their_mean_size": 2.6}}}]}